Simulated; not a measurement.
{"formula": "C6H11NO4", "space_group": "C2", "property": "orbital make-up of the electronic states", "method": {"name": "r²SCAN+rVV10, with Löwdin's projections of the states", "program": "our DFT code", "known_error": "In our tests on 61 crystals, our DFT code and VASP agreed within 0.05 eV on a centre and 1 point on a share nine times in ten, but another choice of orbitals often changes a share by 10 to 60% of itself, and typically moves a centre by 0.1 eV, or by 0.3 for an early metal's d and 0.7 for a metal's p."}, "notes": ["Our DFT code projects the states on free atoms' orbitals, made orthogonal by Löwdin's method, and our own script averages over energy, so counts and shares are approximate.", "A shell's centre is the mean energy of the middle 80% of its filled states, over all its element's atoms, and its marks are the means around their 10% and 90% points. Its count includes its share of the bonds, so a formally empty shell has one too.", "What a shell has below the lowest energy that is counted, as in the 2s bands of N, O and F, is left out, so its count can be short.", "Energies are from the valence-band top, and states are counted down to −12 eV. A shell may have gaps between its marks, so its centre is a mean and needn't be a level. Weight in a distant band can pull a mark far out, and the centre too.", "The shares of the highest filled and the lowest empty state are means over any states that are degenerate with them. Those within 0.3 eV can differ, since a flatter band nearby can outweigh that state.", "The rest of the states lies in shells that aren't named, such as most elements' outer s, or in no orbital, as between the atoms.", "The remaining notes are on the crystal's structure and ground state.", "In a crystal of molecules, the gap in r²SCAN+rVV10 was typically 35 to 45% narrower than by G₀W₀ in our tests."], "values": {"filled_shells": {"C 2p": {"electrons_per_atom": 2.6, "centre_eV": -4.81, "lower_mark_eV": -8.3, "upper_mark_eV": -2.2}, "H 1s": {"electrons_per_atom": 0.6, "centre_eV": -5.2, "lower_mark_eV": -9.2, "upper_mark_eV": -2.2}, "O 2p": {"electrons_per_atom": 4.6, "centre_eV": -2.92, "lower_mark_eV": -6.9, "upper_mark_eV": -0.4}, "N 2p": {"electrons_per_atom": 3.9, "centre_eV": -6.69, "lower_mark_eV": -8.7, "upper_mark_eV": -3.1}}, "shares_within_0.3_eV_of_the_valence_band_top_percent": {"O 2p": 79, "C 2p": 11, "N 2p": 5, "H 1s": 1, "the rest": 3}, "shares_within_0.3_eV_of_the_conduction_band_bottom_percent": {"C 2p": 50, "O 2p": 33, "H 1s": 8, "N 2p": 1, "the rest": 8}, "shares_of_the_highest_filled_state_percent": {"O 2p": 66, "C 2p": 19, "N 2p": 10, "H 1s": 1, "the rest": 4}, "shares_of_the_lowest_empty_state_percent": {"C 2p": 49, "O 2p": 32, "H 1s": 7, "N 2p": 1, "the rest": 11}}, "structure": {"cell": {"a": 10.206, "b": 4.518, "c": 15.824, "beta": 102.1}, "sites": [["C", "4c", 0.051, 0, 0.2739], ["C", "4c", 0.0849, 0.1328, 0.7665], ["C", "4c", 0.1264, 0.1833, 0.3475], ["C", "4c", 0.1524, 0.9762, 0.8496], ["C", "4c", 0.1596, 0.7978, 0.5697], ["C", "4c", 0.2162, 0.6299, 0.1101], ["H", "4c", -0.0049, 0.806, 0.9011], ["H", "4c", 0.0099, 0.1787, 0.9087], ["H", "4c", 0.04, 0.7776, 0.2993], ["H", "4c", 0.0715, 0.3656, 0.7814], ["H", "4c", 0.0581, 0.727, 0.5696], ["H", "4c", 0.1148, -0.0226, 0.2269], ["H", "4c", 0.1205, -0.0432, 0.9757], ["H", "4c", 0.1715, 1.0352, 0.5815], ["H", "4c", 0.1517, 0.1268, 0.721], ["H", "4c", 0.1731, 0.7445, 0.8387], ["H", "4c", 0.1866, 0.7402, 0.5087], ["O", "4c", 0.0764, 0.3548, 0.3906], ["O", "4c", 0.1088, 0.5195, 0.1236], ["O", "4c", 0.2263, 0.863, 0.0689], ["O", "4c", 0.2416, 0.6338, 0.6397], ["N", "4c", 0.0632, -0.0161, 0.9131]], "relaxed_in": "r²SCAN+rVV10", "starting_structure": "a measured one from the Crystallography Open Database"}, "ground_state": {"method": "r²SCAN+rVV10", "program": "our DFT code", "energy_above_hull_meV_per_atom": 137, "magnetic_order": "none"}, "notes_on_the_results": {"notes": ["The remaining notes are on the crystal's structure and ground state.", "Its volume ends 9% smaller and its cell's c ends 8% shorter than in the measured structure from which it began. The calculation leaves out thermal and zero-point expansion."]}, "run_times": {"this_property": ["Our DFT code, r²SCAN+rVV10 single point with density of states (44 atoms, 6×6×6 k-mesh, 14×14×14 k-mesh for the density of states): 14 min on 16 vCPUs (Intel Xeon)."]}}